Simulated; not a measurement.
{"formula": "Lu2Ge2O7", "space_group": "C2/m", "property": "large polarons", "method": {"name": "r²SCAN, by Fröhlich's model and Feynman's solution of it, from the band masses, the Born charges and the vibrations at Γ", "program": "dft", "known_error": "In our tests on six simple semiconductors and halides, the electrons' coupling lay within 20% of the value that follows from measurements in five (listed by Devreese, arXiv:cond-mat/0004497) and was half of it in CuCl (whose measured phonon we took from memory), and holes, edges of d or f bands and compounds of Pb, Bi or Po weren't tested."}, "notes": ["r²SCAN puts lutetium's filled 4f level too high, which may make the holes too heavy. In our tests on 66 wide-gap oxides of Lu, their conductivity mass in r²SCAN was typically 1.5 times that on HSE06's bands, and in 20 it was over twice that.", "Masses are in electron masses, at the polar phonons' energy from each band edge, and α is the Fröhlich coupling. The model leaves out short-range forces, which can trap a carrier whatever its α.", "Here k is in the reciprocal vectors of the cell that is given.", "The remaining notes are on the crystal's structure and ground state.", "The gap in r²SCAN is typically 20 to 30% too narrow, by our tests."], "caution": "Some of these results are doubtful; see the notes after them.", "values": {"electron_frohlich_coupling": 2.73, "electron_polaron_binding_meV": 131, "electron_polaron_mass_m_e": 0.72, "hole_frohlich_coupling": null, "hole_polaron_binding_meV": null, "hole_polaron_mass_m_e": null, "mean_longitudinal_polar_phonon_meV": 46}, "structure": {"cell": {"a": 6.862, "b": 8.99, "c": 4.953, "beta": 102.37}, "sites": [["Lu", "4g", 0, 0.3071, 0], ["Ge", "4i", 0.231, 0, 0.4084], ["O", "2c", 0, 0, 0.5], ["O", "4i", 0.4023, 0, 0.7252], ["O", "8j", 0.2398, 0.1606, 0.211]], "relaxed_in": "r²SCAN", "starting_structure": "a calculated one from the Alexandria database"}, "ground_state": {"method": "r²SCAN", "program": "dft", "energy_above_hull_meV_per_atom": 28, "magnetic_order": "none"}, "notes_on_the_results": {"notes": ["ε∞ is 3.33 and ε₀ is 13.6, and 1/ε∞ − 1/ε₀, as a mean over directions, is 0.225. The longitudinal polar modes that screen most lie between 10 and 104 meV. One mean stands for them only roughly.", "Electrons, at Γ: the conductivity mass is 0.41, and α uses ⟨√m⟩² = 0.41. Summed over the polar modes, α is 2.73, and with a mean phonon of 46 meV the length √(ħ/2mω) is 14.1 Å. The polaron is bound by 131 meV, and its mass is 0.72.", "Holes, at a point near k = (0, 0.33, 0): the conductivity mass is 3.0, and α uses ⟨√m⟩² = 3.9. Summed over the polar modes, α is 8.70, and with a mean phonon of 45 meV the length √(ħ/2mω) is 4.6 Å. The polaron is bound by 491 meV, and its mass is 340. With the band's anisotropy, the coupling is taken to add to the polaron's mass as α = 10.06 would in a round band. By direction and band, the masses run from about 1.6 to 16 or more, so one mass stands for them only roughly. The polaron's binding and mass are unsure, since so strongly coupled a carrier may well trap itself and hop, which a large polaron's model doesn't describe. None of these numbers for the holes counts as a value, since in r²SCAN another valley at a point near k = (0.5, 0.5, −0.5), or a flat stretch of the band, lies within 0.05 eV of their edge, and the model leaves that out.", "The remaining notes are on the crystal's structure and ground state.", "The crystal lies 28 meV per atom above another structure of this formula, one built by analogy with a form of Ho₂Ge₂O₇, in space group Fd-3m.", "Another structure of this formula, a measured one (COD 1563634) in space group P4_12_12, lies 9 meV per atom below the crystal."]}, "run_times": {"this_property": ["r²SCAN DFPT Γ-point phonons, permittivity and Born charges with their ground state (11 atoms, 75 k-points, further k-points of its own for the field's response): 28 s on 16 vCPUs (AMD EPYC).", "r²SCAN single point with band energies, 4 runs (11 atoms, 75 k-points): from 11 s (bands at 22 k-points) to 16 s (bands at 105 k-points) on 4 vCPUs (AMD EPYC), summing to 50 s.", "r²SCAN single point with band energies (11 atoms, 75 k-points, bands at 196 k-points): 8 s on 16 vCPUs (AMD EPYC).", "Together these used 13 vCPU-minutes."]}}